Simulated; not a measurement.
{"material": "amorphous Ti₀.₆Ta₀.₄O₂.₂ on Si", "family": "amorphous insulators on silicon, germanium and other cubic channels", "design": {"channel": "Si", "host": "Ti", "guest": "Ta", "share": 0.4, "nitrogen": 0}, "what": "one periodic stack of amorphous Ti₀.₆Ta₀.₄O₂.₂ and Si(001), with two interfaces", "formula": "Ta14Ti21O93Si88", "method": "A stack is periodic, with two abrupt interfaces on Si(001), and has no native oxide, interlayer, hydrogen or fixed charge. The insulator has just enough extra anions to take the electrons of the faces' cut bonds. The insulator was melted and quenched between the faces by the learned potential PET-MAD, with every mass set to 25 u, under restraints that keep the channel whole, its back bonds free of anions, the anions apart and the film unpolarised. Then r²SCAN relaxed it for up to about eight steps at one k-point, with the channel's inner planes held, and lined up the two sides by the potentials at their atoms. The insulator's edges are medians over 6 cells of the glass alone, which PET-MAD quenched and r²SCAN relaxed. They are from PBE0 with 1/ε∞ of exact exchange, in one snapshot of PET-MAD's zero-point and 300 K vibrations. The channel's edges are HSE06's at r²SCAN's lattice, with the valence edge raised as spin–orbit coupling raises r²SCAN's. The code is our DFT code, but for the channel's lattice and spin–orbit shift and the glass's ε∞, which are VASP's.", "check_against_measurements": {"summary": "This method failed its check, against internal photoemission from one group on 12 channels and photoemission from seven groups on silicon. Between channels, a change in the insulator's conduction edge over the channel's valence edge was 0.68 eV off (root mean square), where 0.5 was allowed and predicting no change gives 0.70. A change of insulator was 0.69 eV off for electrons, against 0.64, and 0.87 for holes, against 0.92. Without silica, both were about twice as far off as predicting no change. Against internal photoemission, the conduction edges of insulators other than silica lay 0.5 eV too low on silicon, on average, and 0.5 eV too high on germanium. Barriers for holes were 0.7 eV too high on average, and Al₂O₃'s and HfO₂'s on silicon 0.9 to 2.3 eV too high. Nine of the alloy channels weren't compared, SiGe among them. The channel's gap, which the barrier for electrons subtracts, is unchecked, as are the density, the permittivity and the bonds.", "properties": {}}, "caveats": ["The potential feels no long-range field, and it sets where the ions near the interface end up, and so the interface's dipole. Melting eight pairs again in r²SCAN moved their mean barriers by up to 0.7 eV, and the standard errors leave that out.", "A stack has a gap if r²SCAN gives it over 0.3 eV at its one k-point. The others are averaged in, and the mean is unsound if they are the majority.", "By our own rule, a cell is partly crystallised if its cations' strongest Bragg peak is over half a perfect crystal's. Glassy ones have 0.15 to 0.4 of it, and some lie between.", "The hybrid's gaps of these glasses can miss those of real films by about 2 eV either way. Silica's is 9.9 eV against a measured 8.9 (Afanas'ev and Stesmans, 2000)."], "against_photoemission": "This very pair wasn't compared. In the check's TiO₂ on Si, the barrier for holes is 1.13 eV above one group's measured value. This design may miss by another amount.", "this_stack": {"electron_barrier_ev": 0.212, "hole_barrier_ev": 3.65, "r2scan_gap_at_one_k_point_ev": 0.406}, "mean_of_all_stacks": {"electron_barrier_ev": null, "hole_barrier_ev": null, "percent_with_a_gap": 40.0}, "partly_crystallised": false, "strongest_bragg_peak_of_the_cations": 0.31, "mean_atom_of_the_channel_faces": {"bonds_to_insulator_anions": 2.0, "bonds_to_insulator_cations": 0.0, "bonds_along_the_face": 0.0, "share_with_under_four_bonds": 0.0}, "largest_force_left_ev_angstrom": 0.112, "quench_ps": 14.1, "structure_from_learned_potential": {"lattice_angstrom": [[10.88, 0.0, 0.0], [0.0, 10.88, 0.0], [0.0, 0.0, 31.524]], "sites_fractional": [["Si", 0.9691, 0.976, 0.4326], ["Si", 0.2709, 0.2691, 0.4278], ["Si", 0.973, 0.4734, 0.4289], ["Si", 0.2672, 0.7768, 0.4349], ["Si", 0.4759, 0.9845, 0.434], ["Si", 0.755, 0.2768, 0.428], ["Si", 0.4763, 0.4786, 0.4296], ["Si", 0.7613, 0.7722, 0.4342], ["Si", 0.1209, 0.3717, 0.3871], ["Si", 0.3754, 0.1229, 0.3876], ["Si", 0.1206, 0.8757, 0.3907], ["Si", 0.369, 0.6287, 0.3907], ["Si", 0.6169, 0.3788, 0.3845], ["Si", 0.8668, 0.1236, 0.3901], ["Si", 0.6204, 0.8776, 0.3906], ["Si", 0.8712, 0.6287, 0.3906], ["Si", 0.9967, 0.2441, 0.3455], ["Si", 0.246, 0.999, 0.3459], ["Si", 0.9999, 0.7488, 0.3464], ["Si", 0.2474, 0.5017, 0.3459], ["Si", 0.4983, 0.2467, 0.3438], ["Si", 0.7455, 0.9993, 0.3459], ["Si", 0.4989, 0.7487, 0.3467], ["Si", 0.7494, 0.5042, 0.3451], ["Si", 0.125, 0.125, 0.302], ["Si", 0.375, 0.375, 0.302], ["Si", 0.125, 0.625, 0.302], ["Si", 0.375, 0.875, 0.302], ["Si", 0.625, 0.125, 0.302], ["Si", 0.875, 0.375, 0.302], ["Si", 0.625, 0.625, 0.302], ["Si", 0.875, 0.875, 0.302], ["Si", 0.0, 0.0, 0.2588], ["Si", 0.25, 0.25, 0.2588], ["Si", 0.0, 0.5, 0.2588], ["Si", 0.25, 0.75, 0.2588], ["Si", 0.5, 0.0, 0.2588], ["Si", 0.75, 0.25, 0.2588], ["Si", 0.5, 0.5, 0.2588], ["Si", 0.75, 0.75, 0.2588], ["Si", 0.125, 0.375, 0.2157], ["Si", 0.375, 0.125, 0.2157], ["Si", 0.125, 0.875, 0.2157], ["Si", 0.375, 0.625, 0.2157], ["Si", 0.625, 0.375, 0.2157], ["Si", 0.875, 0.125, 0.2157], ["Si", 0.625, 0.875, 0.2157], ["Si", 0.875, 0.625, 0.2157], ["Si", 0.0, 0.25, 0.1726], ["Si", 0.25, 0.0, 0.1726], ["Si", 0.0, 0.75, 0.1726], ["Si", 0.25, 0.5, 0.1726], ["Si", 0.5, 0.25, 0.1726], ["Si", 0.75, 0.0, 0.1726], ["Si", 0.5, 0.75, 0.1726], ["Si", 0.75, 0.5, 0.1726], ["Si", 0.125, 0.125, 0.1294], ["Si", 0.375, 0.375, 0.1294], ["Si", 0.125, 0.625, 0.1294], ["Si", 0.375, 0.875, 0.1294], ["Si", 0.625, 0.125, 0.1294], ["Si", 0.875, 0.375, 0.1294], ["Si", 0.625, 0.625, 0.1294], ["Si", 0.875, 0.875, 0.1294], ["Si", 0.0002, 0.9963, 0.0861], ["Si", 0.2546, 0.2506, 0.0871], ["Si", 0.0025, 0.4978, 0.0862], ["Si", 0.2533, 0.7498, 0.0849], ["Si", 0.4999, 0.9956, 0.0863], ["Si", 0.7514, 0.2527, 0.0867], ["Si", 0.5016, 0.4968, 0.085], ["Si", 0.7517, 0.7516, 0.0853], ["Si", 0.1371, 0.3793, 0.044], ["Si", 0.3777, 0.124, 0.0444], ["Si", 0.126, 0.8743, 0.0416], ["Si", 0.3779, 0.6214, 0.0414], ["Si", 0.6334, 0.3768, 0.0411], ["Si", 0.8765, 0.1268, 0.045], ["Si", 0.6229, 0.8738, 0.0413], ["Si", 0.8829, 0.6274, 0.0435], ["Si", 0.0248, 0.2366, 0.0057], ["Si", 0.2261, 0.0289, 0.0018], ["Si", 0.027, 0.7251, 0.9979], ["Si", 0.2387, 0.5165, 0.9953], ["Si", 0.5253, 0.2253, 0.0027], ["Si", 0.7314, 0.0234, 0.0023], ["Si", 0.5225, 0.7231, 0.9979], ["Si", 0.7425, 0.5268, 0.9991], ["Ti", 0.6783, 0.3221, 0.6804], ["O", 0.3727, 0.1656, 0.6738], ["Ti", 0.9824, 0.6276, 0.6874], ["O", 0.5404, 0.6833, 0.7147], ["O", 0.1231, 0.2769, 0.7389], ["O", 0.6347, 0.8088, 0.6564], ["Ti", 0.326, 0.353, 0.5523], ["Ti", 0.3535, 0.0549, 0.6173], ["O", 0.3128, 0.575, 0.8633], ["O", 0.5011, 0.529, 0.9114], ["O", 0.812, 0.4118, 0.8743], ["O", 0.6866, 0.9789, 0.5965], ["O", 0.996, 0.865, 0.5886], ["O", 0.62, 0.4172, 0.8079], ["O", 0.8961, 0.1221, 0.5852], ["Ta", 0.7015, 0.7936, 0.8351], ["O", 0.5089, 0.1429, 0.8139], ["O", 0.215, 0.7295, 0.4803], ["O", 0.6455, 0.1924, 0.5595], ["O", 0.347, 0.282, 0.8749], ["O", 0.6432, 0.6731, 0.7925], ["Ti", 0.5213, 0.1121, 0.6936], ["O", 0.1249, 0.0641, 0.5593], ["O", 0.8294, 0.6785, 0.7011], ["O", 0.2803, 0.9741, 0.9577], ["O", 0.8609, 0.035, 0.8832], ["O", 0.4324, 0.9736, 0.5765], ["Ta", 0.0243, 0.0324, 0.61], ["O", 0.6929, 0.7236, 0.4775], ["Ti", 0.5595, 0.872, 0.6004], ["O", 0.0529, 0.0312, 0.7322], ["Ta", 0.4771, 0.8325, 0.6934], ["O", 0.9673, 0.3163, 0.9676], ["O", 0.0497, 0.6634, 0.7398], ["O", 0.0264, 0.0358, 0.4754], ["Ti", 0.7343, 0.1333, 0.6027], ["O", 0.224, 0.202, 0.4716], ["O", 0.8105, 0.4912, 0.955], ["Ti", 0.5701, 0.1857, 0.5083], ["O", 0.5419, 0.5274, 0.4725], ["O", 0.7797, 0.0281, 0.7448], ["O", 0.0628, 0.6167, 0.5455], ["O", 0.0898, 0.7505, 0.8355], ["Ta", 0.7947, 0.4894, 0.596], ["O", 0.6892, 0.5241, 0.5484], ["O", 0.8565, 0.7622, 0.8078], ["O", 0.9277, 0.428, 0.5647], ["O", 0.0828, 0.1746, 0.6444], ["O", 0.7646, 0.3399, 0.6273], ["O", 0.6842, 0.2423, 0.4717], ["O", 0.6642, 0.1499, 0.6596], ["O", 0.0341, 0.5047, 0.474], ["O", 0.2131, 0.9591, 0.6309], ["O", 0.9171, 0.9866, 0.6578], ["Ta", 0.931, 0.4153, 0.9183], ["O", 0.8568, 0.3821, 0.437], ["O", 0.2723, 0.1121, 0.7929], ["O", 0.1923, 0.0892, 0.8717], ["O", 0.3707, 0.3754, 0.4405], ["Ti", 0.2526, 0.7957, 0.6428], ["O", 0.1327, 0.622, 0.9864], ["O", 0.898, 0.2316, 0.6986], ["Ta", 0.9945, 0.6559, 0.7962], ["O", 0.6934, 0.4696, 0.715], ["Ti", 0.8882, 0.8932, 0.9201], ["Ti", 0.1536, 0.6201, 0.8679], ["O", 0.9036, 0.6165, 0.6177], ["O", 0.1221, 0.1321, 0.9882], ["O", 0.0806, 0.5288, 0.824], ["Ti", 0.2515, 0.6573, 0.5312], ["O", 0.8679, 0.8723, 0.4474], ["O", 0.6604, 0.945, 0.8146], ["O", 0.75, 0.198, 0.8171], ["O", 0.9656, 0.7757, 0.9549], ["O", 0.6106, 0.2111, 0.734], ["O", 0.7824, 0.7981, 0.888], ["O", 0.5773, 0.305, 0.8921], ["O", 0.058, 0.9535, 0.9074], ["O", 0.5211, 0.9739, 0.7299], ["O", 0.3885, 0.9868, 0.876], ["O", 0.5222, 0.047, 0.4781], ["O", 0.982, 0.2822, 0.5027], ["Ti", 0.9021, 0.0636, 0.708], ["O", 0.4848, 0.9841, 0.6518], ["Ta", 0.36, 0.1315, 0.8453], ["O", 0.6672, 0.5619, 0.6332], ["O", 0.2588, 0.768, 0.8994], ["Ta", 0.592, 0.6396, 0.518], ["Ta", 0.6995, 0.5245, 0.7723], ["O", 0.4619, 0.7539, 0.9518], ["Ti", 0.3661, 0.3293, 0.6429], ["O", 0.6109, 0.7642, 0.5608], ["Ta", 0.6584, 0.0998, 0.7823], ["Ti", 0.684, 0.3248, 0.8527], ["Ti", 0.0586, 0.4376, 0.5269], ["Ta", 0.0654, 0.3055, 0.6842], ["O", 0.525, 0.3511, 0.6674], ["O", 0.2456, 0.4887, 0.5242], ["O", 0.1614, 0.3004, 0.5492], ["O", 0.1013, 0.7072, 0.6533], ["Ti", 0.1217, 0.1338, 0.7699], ["O", 0.7998, 0.9632, 0.9622], ["O", 0.4186, 0.7717, 0.6337], ["O", 0.0011, 0.268, 0.8907], ["O", 0.3424, 0.2143, 0.5965], ["O", 0.453, 0.2818, 0.9627], ["O", 0.374, 0.879, 0.4457], ["O", 0.862, 0.5261, 0.7858], ["Ta", 0.0961, 0.1623, 0.5104], ["Ti", 0.6763, 0.657, 0.6782], ["O", 0.628, 0.1241, 0.987], ["O", 0.6354, 0.6273, 0.9886], ["Ti", 0.0393, 0.708, 0.5931], ["O", 0.294, 0.4646, 0.9511], ["O", 0.4435, 0.2879, 0.518], ["Ti", 0.4213, 0.3765, 0.9172], ["O", 0.42, 0.6622, 0.5278], ["O", 0.0462, 0.5351, 0.9068], ["O", 0.3064, 0.8178, 0.7], ["O", 0.0115, 0.1251, 0.8127], ["O", 0.5417, 0.7485, 0.8625], ["Ta", 0.0123, 0.1075, 0.8721], ["O", 0.3796, 0.4378, 0.598], ["Ti", 0.2382, 0.9379, 0.9043], ["O", 0.2219, 0.3751, 0.6657], ["O", 0.9875, 0.4618, 0.6808], ["O", 0.22, 0.7341, 0.5853], ["Ta", 0.4259, 0.6775, 0.8974]]}, "structure_after_r2scan": {"lattice_angstrom": [[10.88, 0.0, 0.0], [0.0, 10.88, 0.0], [0.0, 0.0, 31.524]], "sites_fractional": [["Si", 0.9706, 0.979, 0.4315], ["Si", 0.2757, 0.2703, 0.4267], ["Si", 0.9733, 0.4771, 0.427], ["Si", 0.2691, 0.7803, 0.4333], ["Si", 0.4769, 0.9861, 0.4323], ["Si", 0.7587, 0.2809, 0.4266], ["Si", 0.4772, 0.4817, 0.4285], ["Si", 0.7639, 0.7777, 0.4315], ["Si", 0.1218, 0.3722, 0.3875], ["Si", 0.3769, 0.1242, 0.3864], ["Si", 0.1213, 0.8783, 0.3903], ["Si", 0.3693, 0.631, 0.3903], ["Si", 0.6182, 0.3812, 0.3842], ["Si", 0.8687, 0.1265, 0.3899], ["Si", 0.6213, 0.8805, 0.3893], ["Si", 0.8721, 0.6316, 0.3895], ["Si", 0.9983, 0.2456, 0.3451], ["Si", 0.2471, 0.9998, 0.3452], ["Si", 0.0012, 0.7507, 0.3456], ["Si", 0.2483, 0.5019, 0.3457], ["Si", 0.5001, 0.2485, 0.3433], ["Si", 0.7477, 0.0016, 0.3453], ["Si", 0.4997, 0.7498, 0.346], ["Si", 0.7508, 0.5053, 0.3445], ["Si", 0.125, 0.125, 0.302], ["Si", 0.375, 0.375, 0.302], ["Si", 0.125, 0.625, 0.302], ["Si", 0.375, 0.875, 0.302], ["Si", 0.625, 0.125, 0.302], ["Si", 0.875, 0.375, 0.302], ["Si", 0.625, 0.625, 0.302], ["Si", 0.875, 0.875, 0.302], ["Si", 0.0, 0.0, 0.2588], ["Si", 0.25, 0.25, 0.2588], ["Si", 0.0, 0.5, 0.2588], ["Si", 0.25, 0.75, 0.2588], ["Si", 0.5, 0.0, 0.2588], ["Si", 0.75, 0.25, 0.2588], ["Si", 0.5, 0.5, 0.2588], ["Si", 0.75, 0.75, 0.2588], ["Si", 0.125, 0.375, 0.2157], ["Si", 0.375, 0.125, 0.2157], ["Si", 0.125, 0.875, 0.2157], ["Si", 0.375, 0.625, 0.2157], ["Si", 0.625, 0.375, 0.2157], ["Si", 0.875, 0.125, 0.2157], ["Si", 0.625, 0.875, 0.2157], ["Si", 0.875, 0.625, 0.2157], ["Si", 0.0, 0.25, 0.1726], ["Si", 0.25, 0.0, 0.1726], ["Si", 0.0, 0.75, 0.1726], ["Si", 0.25, 0.5, 0.1726], ["Si", 0.5, 0.25, 0.1726], ["Si", 0.75, 0.0, 0.1726], ["Si", 0.5, 0.75, 0.1726], ["Si", 0.75, 0.5, 0.1726], ["Si", 0.125, 0.125, 0.1294], ["Si", 0.375, 0.375, 0.1294], ["Si", 0.125, 0.625, 0.1294], ["Si", 0.375, 0.875, 0.1294], ["Si", 0.625, 0.125, 0.1294], ["Si", 0.875, 0.375, 0.1294], ["Si", 0.625, 0.625, 0.1294], ["Si", 0.875, 0.875, 0.1294], ["Si", 0.0006, 0.9942, 0.087], ["Si", 0.2569, 0.2477, 0.0875], ["Si", 0.0033, 0.4961, 0.0871], ["Si", 0.2533, 0.7483, 0.0851], ["Si", 0.501, 0.9942, 0.0863], ["Si", 0.7516, 0.2511, 0.0869], ["Si", 0.502, 0.4957, 0.0854], ["Si", 0.7523, 0.75, 0.0854], ["Si", 0.1363, 0.3753, 0.0456], ["Si", 0.3761, 0.1188, 0.044], ["Si", 0.1226, 0.8701, 0.0422], ["Si", 0.3767, 0.6183, 0.0416], ["Si", 0.6307, 0.3732, 0.0414], ["Si", 0.8753, 0.1217, 0.046], ["Si", 0.6236, 0.8717, 0.041], ["Si", 0.8806, 0.621, 0.0442], ["Si", 0.0248, 0.2304, 0.009], ["Si", 0.2219, 0.0232, 0.0028], ["Si", 0.0237, 0.7184, 0.9997], ["Si", 0.2349, 0.5113, 0.9974], ["Si", 0.5243, 0.2208, 0.0035], ["Si", 0.7315, 0.0217, 0.0025], ["Si", 0.5234, 0.7189, 0.9994], ["Si", 0.7397, 0.5208, 0.0001], ["Ti", 0.6648, 0.3696, 0.6669], ["O", 0.3813, 0.1748, 0.6701], ["Ti", 0.9988, 0.6283, 0.691], ["O", 0.5586, 0.6853, 0.7133], ["O", 0.1267, 0.2856, 0.7376], ["O", 0.6439, 0.8017, 0.6525], ["Ti", 0.3307, 0.3585, 0.5486], ["Ti", 0.3606, 0.0635, 0.6169], ["O", 0.3153, 0.5434, 0.8698], ["O", 0.5021, 0.5135, 0.9179], ["O", 0.8095, 0.3807, 0.8765], ["O", 0.6945, 0.9886, 0.6024], ["O", 0.0036, 0.87, 0.5871], ["O", 0.6259, 0.3947, 0.8086], ["O", 0.9002, 0.1268, 0.5866], ["Ta", 0.7019, 0.7709, 0.8372], ["O", 0.5003, 0.1063, 0.8171], ["O", 0.2149, 0.7348, 0.4795], ["O", 0.6507, 0.1875, 0.5576], ["O", 0.3305, 0.2559, 0.8785], ["O", 0.652, 0.6482, 0.7932], ["Ti", 0.526, 0.1187, 0.6934], ["O", 0.1296, 0.0713, 0.5591], ["O", 0.8448, 0.6846, 0.6995], ["O", 0.2727, 0.9618, 0.9588], ["O", 0.8621, 0.0088, 0.8764], ["O", 0.4439, 0.9865, 0.5757], ["Ta", 0.0304, 0.0382, 0.6095], ["O", 0.6936, 0.7309, 0.4752], ["Ti", 0.5675, 0.8821, 0.5986], ["O", 0.0525, 0.0317, 0.7375], ["Ta", 0.4844, 0.8313, 0.6913], ["O", 0.9598, 0.3148, 0.9731], ["O", 0.0632, 0.6533, 0.7435], ["O", 0.0297, 0.0369, 0.4749], ["Ti", 0.7373, 0.1474, 0.6028], ["O", 0.2365, 0.1986, 0.4712], ["O", 0.8026, 0.4833, 0.9547], ["Ti", 0.5751, 0.1856, 0.5058], ["O", 0.5411, 0.533, 0.472], ["O", 0.7739, 0.0275, 0.7414], ["O", 0.0743, 0.6145, 0.5464], ["O", 0.0932, 0.7273, 0.8402], ["Ta", 0.8027, 0.4932, 0.5891], ["O", 0.6874, 0.535, 0.5468], ["O", 0.8623, 0.734, 0.813], ["O", 0.9315, 0.4295, 0.5593], ["O", 0.0938, 0.1771, 0.6437], ["O", 0.7711, 0.3386, 0.6178], ["O", 0.6907, 0.2439, 0.4711], ["O", 0.6512, 0.186, 0.6578], ["O", 0.0341, 0.5159, 0.4721], ["O", 0.2233, 0.9617, 0.6301], ["O", 0.9338, 0.9854, 0.659], ["Ta", 0.924, 0.3984, 0.9217], ["O", 0.8565, 0.3887, 0.4377], ["O", 0.2691, 0.1176, 0.7924], ["O", 0.1829, 0.0421, 0.8635], ["O", 0.3741, 0.3768, 0.4402], ["Ti", 0.2609, 0.7974, 0.6397], ["O", 0.1308, 0.6179, 0.9869], ["O", 0.9081, 0.2253, 0.6971], ["Ta", 0.0023, 0.6349, 0.7997], ["O", 0.7021, 0.4631, 0.7152], ["Ti", 0.8848, 0.8813, 0.9217], ["Ti", 0.1569, 0.5943, 0.8722], ["O", 0.8961, 0.6275, 0.61], ["O", 0.1218, 0.1297, 0.9887], ["O", 0.0896, 0.5066, 0.8266], ["Ti", 0.2533, 0.6609, 0.529], ["O", 0.8691, 0.8764, 0.447], ["O", 0.6625, 0.9157, 0.8118], ["O", 0.7372, 0.1701, 0.818], ["O", 0.9564, 0.764, 0.9566], ["O", 0.5822, 0.1951, 0.7406], ["O", 0.7753, 0.7822, 0.8908], ["O", 0.5611, 0.2924, 0.8891], ["O", 0.0524, 0.9471, 0.913], ["O", 0.5265, 0.9658, 0.7289], ["O", 0.3829, 0.9709, 0.8812], ["O", 0.5251, 0.0482, 0.4767], ["O", 0.9963, 0.287, 0.4976], ["Ti", 0.9086, 0.0604, 0.7095], ["O", 0.4908, 0.9855, 0.6522], ["Ta", 0.3506, 0.1116, 0.8475], ["O", 0.6808, 0.5346, 0.6386], ["O", 0.2597, 0.7454, 0.901], ["Ta", 0.5917, 0.65, 0.5149], ["Ta", 0.7091, 0.5008, 0.7739], ["O", 0.4638, 0.7465, 0.9524], ["Ti", 0.3593, 0.3386, 0.6399], ["O", 0.6158, 0.7773, 0.5581], ["Ta", 0.6454, 0.0749, 0.7821], ["Ti", 0.6795, 0.2992, 0.8537], ["Ti", 0.068, 0.4415, 0.5223], ["Ta", 0.0656, 0.3073, 0.6835], ["O", 0.5052, 0.3839, 0.6673], ["O", 0.2524, 0.4923, 0.5182], ["O", 0.1669, 0.3065, 0.5471], ["O", 0.1036, 0.7059, 0.6519], ["Ti", 0.1194, 0.1462, 0.7721], ["O", 0.7993, 0.9662, 0.9606], ["O", 0.4264, 0.778, 0.6305], ["O", 0.9971, 0.2405, 0.8996], ["O", 0.3455, 0.2204, 0.594], ["O", 0.4505, 0.2742, 0.9626], ["O", 0.3757, 0.8812, 0.4458], ["O", 0.8727, 0.5045, 0.7867], ["Ta", 0.1043, 0.1629, 0.5079], ["Ti", 0.6911, 0.6611, 0.6775], ["O", 0.6291, 0.1232, 0.9867], ["O", 0.6367, 0.625, 0.9893], ["Ti", 0.0423, 0.7127, 0.5924], ["O", 0.2858, 0.4537, 0.9529], ["O", 0.4537, 0.2936, 0.5167], ["Ti", 0.4088, 0.3665, 0.9185], ["O", 0.4214, 0.6731, 0.5268], ["O", 0.0408, 0.5166, 0.9088], ["O", 0.316, 0.8066, 0.6979], ["O", 0.0123, 0.1485, 0.8153], ["O", 0.5414, 0.7224, 0.8624], ["Ta", 0.0089, 0.0913, 0.8729], ["O", 0.3748, 0.4467, 0.5945], ["Ti", 0.2336, 0.916, 0.9059], ["O", 0.2183, 0.3853, 0.6633], ["O", 0.9862, 0.4653, 0.6791], ["O", 0.2248, 0.7395, 0.5843], ["Ta", 0.4287, 0.6593, 0.9008]]}, "definitions": "The barrier for holes is the channel's valence edge less the insulator's, and that for electrons is the insulator's conduction edge less the channel's. By our own rule, the glass's valence edge passes over one filled level for every 20 anions, which in oxides usually puts it 0.2 to 0.7 eV under the highest, and with nitrogen can put it further. Its conduction edge passes over up to as many empty levels that are spread over fewer than ten atoms.", "notes_on_the_results": {"why_null": "Most of this design's stacks have no gap, so charge can cross their interfaces and pin the line-up. The mean barriers are left null, as are those of each stack with no gap."}, "run_times": ["r²SCAN and HSE06 on the channel's crystal in our DFT code (8 atoms): 26 s on 16 vCPUs (Intel Xeon).", "melt, quench and vibrations of the glass with PET-MAD, 6 runs (96 atoms): 2,387 to 5,076 s each on 4 vCPUs (AMD EPYC).", "r²SCAN relaxation of the glass in our DFT code, 6 runs (96 atoms): 138 to 1,057 s each on 16 vCPUs (AMD EPYC, Intel Xeon).", "levels of the glass in our DFT code, once with HSE06 and twice with dielectric-dependent PBE0, 6 runs (96 atoms): 223 to 655 s each on 16 vCPUs (AMD EPYC, Intel Xeon).", "melt and quench of the insulator on the channel with PET-MAD, 10 runs (216 atoms): 521 to 1,185 s each on 16 vCPUs (AMD EPYC, Intel Xeon).", "r²SCAN relaxation of the stack in our DFT code, 10 runs (216 atoms): 152 to 399 s each on 16 vCPUs (AMD EPYC, Intel Xeon)."]}